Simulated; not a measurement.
{"formula": "Ce2Rh3Be", "space_group": "R-3m", "property": "Bader charges", "method": {"name": "r²SCAN, with Bader's analysis of the density", "program": "our DFT code", "known_error": "In our tests on over 100 crystals, our DFT code's and VASP's mean charges of an element differed by 0.01 e in the median, and by about 0.3 e at most, in perchlorates, where our DFT code's match a calculation with all the electrons."}, "notes": ["A Bader charge is not an oxidation state: in a salt it's usually smaller, and in an alloy it also counts how the atoms share the space.", "Our own script averages the atoms' charges, and gives any maximum of the density on a bond between two like atoms of a non-metal or metalloid to those atoms.", "Electrons between the atoms, as in an electride, count as an atom's unless the density has a maximum there.", "The remaining notes are on the crystal's structure and ground state.", "r²SCAN leaves the 4f electron of trivalent Ce at the Fermi level, which can make an insulator a metal. A partly filled 4f shell has several states in r²SCAN, and a calculation can end in one that is up to 0.1 eV per atom above the lowest.", "r²SCAN can give a metal moments that are too large, or that the real one lacks, and can choose the wrong order."], "caution": "The crystal's structure or ground state is in some doubt; see the notes after the results.", "structure": {"cell": {"a": 5.607, "c": 11.174}, "sites": [["Ce", "6c", 0, 0, 0.3685], ["Rh", "9d", 0.5, 0, 0.5], ["Be", "3a", 0, 0, 0]], "relaxed_in": "r²SCAN", "starting_structure": "a calculated one from the Alexandria database"}, "values": {"mean_charges_e": {"Ce": 1.22, "Rh": -1.25, "Be": 1.3}, "mean_basin_volumes_Å3": {"Ce": 18.2, "Rh": 20.4, "Be": 3.7}}, "ground_state": {"method": "r²SCAN", "program": "our DFT code", "energy_above_hull_meV_per_atom": 0, "magnetic_order": "ferromagnetic", "kind_of_order_is_decided_in_this_method": false}, "notes_on_the_results": {"notes": ["The remaining notes are on the crystal's structure and ground state.", "The magnetic order is undecided, since the lowest states are too close to rank with confidence."]}, "run_times": {"this_property": ["Our DFT code, r²SCAN single point with Bader charges (6 atoms, 1,568 k-points, spin-polarised): 44 s on 16 vCPUs (Intel Xeon)."]}}